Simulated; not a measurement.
{"film": "amorphous In–Ga–Zn oxide (In:Ga:Zn = 1:4:1)", "defect": "a proton", "series": "Protons in whole cells of amorphous In–Ga–Zn oxides, from film to film", "method": "Plane-wave PAW DFT in our DFT code, at the one k-point (¼, ¼, ¼) and at the film's own fixed lattice. r²SCAN found the structures, with the middle of a smooth cutoff at 330 eV in the searches and then at 540 eV. HSE06, DD-PBE0 and HISS are single points at those structures, at 510 eV. DD-PBE0 has 1/ε∞ = 0.294 of exact exchange, by the film's calculated ε∞, and HISS is a double range-separated hybrid. An even number of electrons was relaxed without spin, and then tested for a lower magnetic state in r²SCAN, but not in the hybrids. \"HSE06, relaxed\" has each structure converged again in HSE06. The search alone was at the k-point (½, ½, ½). A site is named by the metals about its O in the perfect film. The proton was relaxed from three starts on every O, and from more on the lower ones, with no anneal of the film. The hydride was relaxed in holes throughout the cell, and again about the lowest. A minimum or a hop wasn't kept if its atoms that move over 0.5 Å are 20 or more, and form a chain across the cell, and so join their own images. A glass can relax for good when it's disturbed. So at low or limiting minima the defect was undone and the film relaxed, and any gain of over 0.05 eV was added back there, and at each minimum that is nearer to that film than to the first. That test can miss a gain, so a low site may still owe some of its depth to one. It can also find a gain that a form hadn't taken, which puts that form too high. At −1, H was also searched throughout the cell as a hydroxyl beside two electrons that metals trap, mostly by drawing two metals together as the O between them made way. That search was at (¼, ¼, ¼), and passed over any form whose undoing left the glass itself lower. Each such form has its own correction for images. It had no hops, so how fast it arises is unknown. The table's energies are r²SCAN single points at 540 eV on the search's structures. An O's lowest minimum may also be one that the search for hops came upon, and the low sites were searched hardest. The cell's lowest were relaxed again at 540 eV. A linear fit of ours, of the hybrids' energies to interatomic distances, then picked any further minima of charge +1 that a hybrid might put under the lowest, and up to three of those were converged too. One was passed over if it lay in another relaxed film, or if its own or a neighbour's undoing showed a gain in r²SCAN, or by that fit one of over half its depth in a hybrid. No value is the fit's. A formation energy has the Fermi level at the same method's conduction edge, with the atoms at rest, counts O from ½O₂ and H from ½H₂, and has Kumagai and Oba's correction for a charge's images, as the mean over the cell's converged structures at that charge. The level is the Fermi level at which the lowest forms that were found at the two charges tie, wherever they lie in the cell. It's counted from that edge, so one in the gap is negative. Lengths, charges and harmonic wavenumbers are r²SCAN's. In, Ga and Zn count as bonded to O within 2.65, 2.35 and 2.5 Å, and to H within 2.45, 2.2 and 2.25. A bond to O is broken or made if it passes that by 0.15 Å on both sides.", "film's_making": "The film is modelled by 8 cubic, periodic and stoichiometric cells of 174 atoms, with no surface and no hydrogen of their own. A learned potential cooled each from a melt, at 10 K/ps from 1,900 to 700 K, at no pressure. r²SCAN relaxed the cells to zero pressure, though a cube keeps a shear stress of about 1 GPa, and aged them: it put a vacancy (neutral, and +2) or a proton at each O, or a hydride beside each metal atom, relaxed, undid that and relaxed again, and kept any form that was over 0.04 eV lower with no O–O or metal–metal bond. A wider search can still find lower ones. A sputtered or ALD film isn't made so, and its structure may differ.", "known_errors": "In six cells of different compositions, r²SCAN's search for the proton went on with more starts at every O and about 70% more hops, which lowered the lowest site in one, by 0.06 eV. An anneal by a learned potential, of 32 ps at up to 900 K, then led to a deeper site in two, by 0.12 and 0.18 eV (9 and 15% of the long-range barrier), or in all six, by up to 0.5, if changes that span the cell count. None of those cells was of lowered density. Some of a site's depth in a hybrid may be a gain of the film's that r²SCAN lacks. The remaining tests were of defects at single sites in such films. Forms in five compositions were relaxed again in cells eight times as large, in r²SCAN at the lower cutoff and with no new search. Some bare vacancies then gave their electrons to the band, and fell by 0.4 to 1.5 eV (30% of r²SCAN's gap or more), so the small cell can hold forms that a film wouldn't. They were all three neutral ones whose filled level lay within 0.3 eV of the conduction edge, three of 13 from there to 0.7, and seven of nine at +1 within 0.6, but none of 13 deeper forms. With electrons kept at the defect, 39 levels moved by 0.05 eV (root mean square; 4% of that gap), and 81 formation energies by 0.06, but 20 others, in which more than five atoms move over 0.5 Å, by 0.18 (15%). At the same structures, 16 r²SCAN levels differed in VASP by 0.04 eV, and 40 formation energies by 0.07 (root mean squares; 3 and 5% of the gap). From each method's conduction edge, 29 levels lay on average 0.57 eV higher in r²SCAN than in the RPA with G₀W₀'s edge, and 0.40 higher in HSE06 (19 and 14% of G₀W₀'s gap). DD-PBE0's and HISS's differed from the RPA's by 2 and 5% of it (root mean squares), though their gaps are 17% wider. Those tests were made before the hydroxyl was searched at −1. With about twice the starts its energy stayed within 0.05 eV at 17 of 24 sites, fell at six, by up to 0.3 eV (about 25% of r²SCAN's gap), and rose at one, by 0.4. A site then also starts from the whole cell's other minima, which lowered about one in eight, by a median of 0.3 eV and up to 1.2. Others may be missed by as much. In cells eight times as large, 20 forms with two electrons trapped beside one H were relaxed again too. Five of the nine whose filled level lay over r²SCAN's conduction edge or within 0.3 eV of it gave them to the band, but none of 11 deeper ones. With their electrons kept, their levels moved by 0.05 eV (root mean square; 3% of r²SCAN's gap). With the hydroxyl, 13 r²SCAN levels differed in VASP by 0.02 eV (2% of the gap), and 11 lay on average 0.57 eV over the RPA's, HSE06's 0.36 over, DD-PBE0's 0.04 under and HISS's 0.06 over (19, 12, 1 and 2% of G₀W₀'s gap). The correction for images puts its whole charge at the H, which by a model of two point charges lowers its level by about 0.02 eV.", "lab_check": "We found no measured thermodynamic level or formation energy of this defect in an amorphous film, so those and their trends with composition are unchecked. r²SCAN and HSE06 make H a shallow donor in crystalline ZnO, In₂O₃ and β-Ga₂O₃, as H or muonium is observed to be, while DD-PBE0 and HISS put its (+1/−1) level 0.3 eV under β-Ga₂O₃'s conduction edge. In dense amorphous InGaZnO₄ each method makes the lowest H⁺ stabler than the lowest H⁻ up to the conduction edge, in all eight cells, and in HSE06 no neutral atom was stable at any of 58 sites, as measured carriers and muons imply. A hydroxyl beside two trapped electrons, which was searched after that check, is stabler than the cell's lowest H⁺ at the edge in one of them in DD-PBE0 and HISS, and in none in r²SCAN or HSE06. With no bar set, H⁻'s filled level there (at the 50 or so sites where it stood out from the valence band) was on average 27% shallower in HSE06 than a measured state that grows with H but may be OH's, and 3 to 6% deeper in HISS and DD-PBE0. Five of hydrogen's harmonic wavenumbers in crystalline ZnO and In₂O₃ were 5.3% from measured ones in r²SCAN (root mean square, with the stretches' anharmonicity taken out), which just misses our bar of 5%. HSE06's gap of amorphous InGaZnO₄ is 21% under measured ones, and DD-PBE0's and HISS's are 8 to 9% over.", "cell": {"name": "cell 5", "atoms": "In12 Ga48 Zn12 O102", "side_Å": 12.86, "film's_density_g/cm³": 5.53, "defects_per_cm³": "5e+20"}, "table_in_r²SCAN": {"columns": "the O and its metals; and at its lowest minimum, H's distances to that O and to the next in Å, the furthest move of an atom of the film in Å, and the energy. Energies are in eV, over the table's lowest.", "rows": ["72 Ga3 0.981 2.09 0.3 2.12", "73 InGa2Zn 0.981 2.29 0.8 1.84", "74 Ga2Zn2 0.973 2.46 0.6 1.45", "75 Ga2Zn2 0.968 2.38 0.5 1.94", "76 InGa2 0.989 1.84 0.7 1.69", "77 InGaZn 0.980 1.84 0.3 1.13", "78 InGa3 1.007 1.64 0.6 1.17", "79 InGa3 0.971 2.16 0.3 0.90", "80 Ga3 0.982 1.81 1.1 0.96", "81 InGaZn 1.008 1.70 0.4 1.36", "82 InGa3 1.025 1.53 0.6 1.90", "83 InGa2 0.971 1.85 0.5 1.28", "84 Ga2Zn 0.968 2.46 0.3 0.46", "85 InGa2 0.967 2.57 0.6 0.21", "86 Ga2Zn 1.001 1.77 0.3 1.19", "87 InGa2 0.972 2.22 0.2 1.20", "88 InGa2 1.039 1.49 1.0 1.22", "89 InGaZn 0.999 1.66 0.3 0.89", "90 Ga3 0.970 2.41 0.3 1.33", "91 In2Ga 0.977 1.81 1.1 0.84", "92 GaZn2 0.993 1.61 0.9 0.00", "93 InGa2 0.975 1.90 0.9 1.48", "94 Ga2Zn 0.987 1.80 0.3 1.45", "95 Ga2Zn2 0.978 1.95 0.9 0.97", "96 InGa2 0.980 1.72 0.8 0.55", "97 InGa2 0.996 1.76 0.5 1.36", "99 Ga3 0.972 2.19 1.1 1.07", "101 In2Ga 0.983 1.87 1.0 0.72", "102 Ga3Zn 0.978 1.83 1.1 1.45", "103 InGaZn 1.029 1.50 1.1 1.02", "104 Ga3 0.996 1.83 0.6 1.06", "105 Ga3 0.984 1.92 0.8 0.78", "106 In2GaZn 1.019 1.65 1.9 1.09", "107 Ga2Zn 1.053 1.44 0.2 0.73", "108 Ga2Zn 1.020 1.67 0.5 1.09", "109 Ga2Zn 1.008 1.61 0.7 0.87", "110 Ga3 0.995 1.75 0.3 1.06", "111 Ga2Zn 0.975 2.32 0.5 0.77", "112 InGa2Zn 0.979 1.92 0.6 1.57", "113 InGa2 1.018 1.49 1.4 1.43", "114 InGa2 0.988 1.83 0.6 0.76", "115 Ga3 0.991 2.09 0.4 1.80", "116 Ga3Zn 0.984 1.88 0.6 1.45", "117 In2Zn 0.974 2.16 1.0 0.73", "118 InGaZn 0.974 2.12 1.9 0.94", "119 Ga3 0.978 1.92 0.2 0.96", "120 InGa2 0.976 2.15 0.2 1.79", "121 InGa2 0.967 2.20 0.2 1.63", "122 Ga2Zn 0.991 1.81 1.9 0.55", "123 InGa2Zn 0.981 1.99 0.9 1.17", "124 InGa2 0.988 1.80 1.1 0.63", "125 InGaZn2 0.986 2.02 1.0 1.83", "126 Ga2Zn 0.989 1.73 0.8 1.12", "127 InGa2 0.986 2.00 1.0 1.38", "128 In2Ga 0.997 1.64 0.5 0.52", "129 Ga3 0.978 1.82 0.5 1.12", "130 InGaZn 0.980 2.06 0.5 1.43", "131 Ga3 0.992 1.95 1.7 0.74", "132 In2Ga 1.001 1.64 0.5 1.01", "133 Ga3Zn 1.055 1.48 1.1 0.92", "134 Ga3 0.978 2.01 0.2 0.60", "135 InGa2 1.043 1.45 0.7 0.70", "136 InGa2 0.987 2.07 0.3 1.16", "137 In2Ga 1.012 1.58 0.9 0.65", "138 Ga2Zn 0.999 1.72 0.3 0.53", "139 InGa2 0.987 1.91 0.2 1.36", "140 Ga2Zn 0.980 1.88 0.4 1.11", "141 InGa3 0.998 1.63 0.7 1.24", "142 In2Ga2 0.975 1.98 1.2 0.84", "143 InGa2 1.001 1.78 0.4 0.97", "144 GaZn2 0.979 1.90 0.3 0.88", "145 InGaZn 1.008 1.62 0.9 0.18", "146 Ga3 0.981 2.28 0.2 1.33", "147 Ga3 1.025 1.81 0.5 1.82", "148 Ga2Zn 0.997 1.76 0.6 1.06", "149 InGa2 0.980 2.04 0.3 1.47", "150 Ga3 0.977 2.44 0.2 2.02", "151 Ga3 0.984 1.84 1.0 1.53", "152 Ga3Zn 1.001 1.71 0.5 1.89", "153 GaZn2 1.008 1.56 0.3 0.49", "154 Ga3 0.976 2.06 0.6 1.55", "155 InGa2 0.973 2.26 0.4 1.51", "156 InGaZn 0.990 1.72 0.3 0.71", "157 InGaZn 0.967 2.53 1.7 0.86", "158 Ga3 0.988 1.78 0.9 1.64", "159 InGa2 0.976 2.12 1.8 0.41", "160 Ga3 1.001 1.60 0.8 0.59", "161 Ga2Zn 1.028 1.51 0.4 0.68", "162 InGa2Zn 0.993 1.79 1.4 1.12", "163 InGaZn 1.006 1.59 0.3 0.63", "164 InGa2 0.972 2.15 1.0 0.39", "165 InGaZn 0.971 2.54 0.2 0.69", "166 Ga2Zn2 0.979 2.14 1.6 0.64", "167 InGa2 1.015 1.57 0.3 1.28", "168 InGa2Zn 1.017 1.58 0.8 1.33", "169 InGa2 0.970 2.61 0.7 1.07", "170 InGa3 1.116 1.25 0.5 0.87", "171 InGa2Zn 0.964 2.22 0.6 0.71", "172 InGa2Zn 0.978 1.88 0.7 1.35", "173 In2Ga2 0.984 1.86 0.7 1.44"], "mean_eV": 1.09, "standard_deviation_eV": 0.44, "mean_by_metals_eV": {"GaZn2": "0.46 at 3 sites", "In2Ga": "0.75 at 5 sites", "InGaZn": "0.89 at 11 sites", "Ga2Zn": "0.89 at 13 sites", "InGa2": "1.12 at 24 sites", "InGa3": "1.21 at 5 sites", "Ga2Zn2": "1.25 at 4 sites", "Ga3": "1.27 at 19 sites", "InGa2Zn": "1.30 at 7 sites", "Ga3Zn": "1.43 at 4 sites"}}, "O_on_which_no_minimum_was_kept": {"Ga3": 2}, "cell's_gap_eV": {"r²SCAN": 1.69, "HSE06": 2.87, "DD-PBE0": 4.02, "HISS": 3.81, "HSE06, relaxed": 2.9}, "lowest_at_charge_+1": [{"site": "O 92 (GaZn2)", "its_metals_in_the_perfect_film_(and_how_many_O_each_has)": "Ga at 1.82 Å (5 O), Zn at 1.92 Å (4 O), Zn at 2.03 Å (5 O)", "hydrogen_is": "a hydroxyl", "hydrogen": [{"nearest_O_Å": 0.993, "next_O_Å": 1.61, "between_those_O_Å": 2.59, "nearest_O's_metals": "Ga at 1.84 Å (5 O), Zn at 1.93 Å (4 O)", "Bader_charge_e": 0.64}], "H's_wavenumbers_cm⁻¹": [3064, 1140, 785], "film's_change": {"furthest_move": "Zn by 0.91 Å", "move_over_0.5_Å": "1 Zn and 1 O", "bonds_broken": "2 Zn–O", "bonds_made": "2 Zn–O"}, "atoms_within_3.5_Å_xyz": "H 0.00 0.00 0.00; O -0.53 -0.63 -0.56; O 0.73 1.18 0.81; Zn -0.01 0.32 2.52; Ga -0.81 2.34 0.59; Ga -1.93 -1.75 -0.18; Zn 0.03 -1.34 -2.27; Ga 2.38 1.21 -0.10; O -0.74 2.50 -1.31; O 1.44 -1.60 1.99; O 2.99 -0.51 -0.38; Ga 2.47 -2.02 0.51; O -1.26 1.82 2.36; O 2.10 1.80 -1.84; O -2.99 -0.92 1.21; O -1.18 -3.16 0.90", "formation_energy_eV": {"r²SCAN": -1.09, "HSE06": -0.93, "DD-PBE0": -0.48, "HISS": -0.65, "HSE06, relaxed": -0.91}}, {"site": "O 145 (InGaZn)", "its_metals_in_the_perfect_film_(and_how_many_O_each_has)": "Ga at 1.83 Å (4 O), Zn at 2.08 Å (5 O), In at 2.09 Å (5 O)", "hydrogen_is": "a hydroxyl", "hydrogen": [{"nearest_O_Å": 1.007, "next_O_Å": 1.62, "between_those_O_Å": 2.63, "nearest_O's_metals": "Ga at 1.87 Å (4 O), In at 2.12 Å (5 O)", "Bader_charge_e": 0.63}], "H's_wavenumbers_cm⁻¹": [2842, 1258, 937], "film's_change": {"furthest_move": "Zn by 0.95 Å", "move_over_0.5_Å": "1 Zn and 1 O", "bonds_broken": "1 Ga–O and 1 Zn–O", "bonds_made": "1 Zn–O"}, "atoms_within_3.5_Å_xyz": "H 0.00 0.00 0.00; O -0.50 0.67 0.57; O 0.79 -1.09 -0.90; Ga 0.76 0.02 -2.38; Ga -2.08 1.38 -0.14; Zn 0.22 -2.53 0.48; In 0.91 1.72 1.75; O 1.22 1.68 -1.75; O 2.63 0.94 0.95; Ga -1.98 -1.35 -1.82; O -2.94 -0.10 -0.78; In 2.84 -1.13 -0.03; O -1.08 -0.15 -2.90; O -1.61 -2.65 -0.44; O 1.80 -2.04 1.58; O -1.05 -2.10 2.12; O 0.25 0.20 3.20; O -1.52 2.84 -1.03", "formation_energy_eV": {"r²SCAN": -0.91, "HSE06": -0.75, "DD-PBE0": -0.31, "HISS": -0.49, "HSE06, relaxed": -0.72}}], "lowest_H⁻_at_charge_−1,_from_168_starts": [{"hydrogen_is": "H on metal", "hydrogen": [{"nearest_O_Å": 2.518, "its_metals": "In at 1.70 Å (3 O)", "Bader_charge_e": -0.34}], "H's_wavenumbers_cm⁻¹": [1866, 789, 502], "film's_change": {"furthest_move": "In by 1.02 Å", "move_over_0.5_Å": "1 In and 1 Zn", "bonds_broken": "2 In–O and 2 Zn–O", "bonds_made": "1 In–O and 2 Zn–O"}, "atoms_within_3.5_Å_xyz": "H 0.00 0.00 0.00; In -0.25 -1.67 -0.15; Ga -1.51 1.17 1.33; O 0.20 1.71 1.83; O 2.01 -0.10 -1.55; O -1.87 1.76 -0.38; O -1.86 -0.57 1.77; Ga 1.02 1.31 -2.26; O 0.78 2.67 -1.07; Ga 1.64 0.72 2.50; O 0.14 -1.96 -2.39; O 0.98 -0.94 2.78; O -2.54 -0.80 -1.65; O 1.49 -2.75 0.21; O -0.56 1.06 -3.11; O 3.00 1.01 1.20", "formation_energy_eV": {"r²SCAN": 0.59, "HSE06": 0.37, "DD-PBE0": -0.11, "HISS": 0.02, "HSE06, relaxed": 0.33}}, {"hydrogen_is": "H on metal", "hydrogen": [{"nearest_O_Å": 2.438, "its_metals": "In at 1.77 Å (5 O), In at 2.35 Å (7 O)", "Bader_charge_e": -0.44}], "H's_wavenumbers_cm⁻¹": [1673, 740, 708], "film's_change": {"furthest_move": "O by 0.36 Å"}, "atoms_within_3.5_Å_xyz": "H 0.00 0.00 0.00; In 1.72 0.28 -0.31; Ga -0.69 -1.63 -1.40; In -1.77 0.28 1.51; O -0.30 -1.11 2.15; O 1.11 -1.34 -1.78; O -2.24 -0.85 -0.65; O -1.65 1.92 0.24; O 0.85 2.29 -1.18; O -0.96 0.31 -2.83; O -0.22 1.46 2.71; O -0.88 -2.98 -0.09; Ga -0.29 3.10 0.01; O 2.78 -1.17 0.87; O 2.42 1.62 1.19; Ga 0.09 1.84 -2.75; Ga -2.69 0.34 -1.98; Ga -1.07 -2.74 1.76", "formation_energy_eV": {"r²SCAN": 0.87, "HSE06": 0.65, "DD-PBE0": 0.14, "HISS": 0.22, "HSE06, relaxed": 0.61}}], "level_(+1/−1)_with_H⁻_alone_at_−1,_from_the_conduction_edge_eV": {"r²SCAN": 0.84, "HSE06": 0.65, "DD-PBE0": 0.18, "HISS": 0.34, "HSE06, relaxed": 0.62}, "methods_agree_on_its_sign": true, "lowest_hydroxyls_beside_two_trapped_electrons_at_charge_−1,_from_395_starts": [{"hydrogen_is": "a hydroxyl", "hydrogen": [{"nearest_O_Å": 0.98, "next_O_Å": 1.79, "between_those_O_Å": 2.76, "nearest_O's_metals": "Ga at 1.87 Å (4 O), In at 2.30 Å (3 O)", "Bader_charge_e": 0.6}], "trapped_electrons": {"of_the_highest_filled_level": "In with 3 O has 38% (and gains 0.92 e)"}, "H's_wavenumbers_cm⁻¹": [3398, 1055, 756], "film's_change": {"furthest_move": "In by 1.28 Å", "move_over_0.5_Å": "1 In and 2 Zn", "bonds_broken": "3 In–O and 3 Zn–O", "bonds_made": "1 In–O and 4 Zn–O"}, "atoms_within_3.5_Å_xyz": "H 0.00 0.00 0.00; O -0.04 0.25 -0.95; O 0.37 -0.12 1.75; Ga -1.70 0.95 -1.47; Ga -1.33 -1.02 1.96; In 1.45 2.00 -0.82; O -0.75 -2.41 0.72; Ga 1.74 -1.34 1.62; O -0.48 2.70 1.25; Zn 0.53 -2.85 -0.90; O -2.74 1.35 -0.02; O 3.01 0.53 -0.55; O 2.07 -2.31 0.14; Zn 0.62 1.67 2.70; Ga -2.18 2.05 1.61; O -2.59 -0.50 -2.16; O -2.07 0.57 2.72", "formation_energy_eV": {"r²SCAN": 0.32, "HSE06": 0.12, "DD-PBE0": -0.27, "HISS": 0.07, "HSE06, relaxed": 0.07}, "notes": ["Here, in r²SCAN and HSE06, the highest filled level lies over the conduction edge or within 0.3 eV of it, so in a larger cell the band may take its electrons."]}, {"hydrogen_is": "a hydroxyl", "hydrogen": [{"nearest_O_Å": 0.968, "next_O_Å": 2.44, "between_those_O_Å": 3.31, "nearest_O's_metals": "Ga at 1.94 Å (5 O), In at 2.36 Å (6 O)", "Bader_charge_e": 0.57}], "trapped_electrons": {"of_the_highest_filled_level": "In with 3 O has 36% (and gains 0.97 e), Ga with 4 O has 7% (and gains 0.16 e)", "closest_of_those_metals": "In–Ga at 2.99 Å, against 3.69 in the perfect film"}, "H's_wavenumbers_cm⁻¹": [3696, 974, 528], "film's_change": {"furthest_move": "O by 1.39 Å", "move_over_0.5_Å": "2 O and 1 In", "bonds_broken": "2 In–O and 1 Ga–O", "bonds_made": "1 Ga–O and 1 Zn–O"}, "atoms_within_3.5_Å_xyz": "H 0.00 0.00 0.00; O 0.15 -0.61 0.74; Ga 2.06 -0.96 0.83; O -1.44 0.79 -1.81; O 1.56 0.64 -2.09; Ga -2.28 1.42 -0.24; In -1.85 -1.79 1.17; O -2.80 -0.45 -0.15; O 1.27 2.12 1.57; In 0.86 -1.34 -2.52; O 2.08 -1.96 -0.90; Ga -0.32 1.90 2.41; O -1.97 1.83 1.54; O 3.13 0.59 0.24; O -1.05 -2.08 -2.21; Ga -2.43 -0.86 -2.03; Ga 2.57 1.77 -1.10", "formation_energy_eV": {"r²SCAN": 0.42, "HSE06": 0.1, "DD-PBE0": -0.38, "HISS": -0.17, "HSE06, relaxed": 0.07}}, {"hydrogen_is": "a hydroxyl", "hydrogen": [{"nearest_O_Å": 0.981, "next_O_Å": 1.81, "between_those_O_Å": 2.74, "nearest_O's_metals": "Ga at 2.00 Å (5 O), Zn at 2.00 Å (4 O), Zn at 2.12 Å (4 O)", "Bader_charge_e": 0.61}], "trapped_electrons": {"of_the_highest_filled_level": "Ga with 3 O has 26% (and gains 0.76 e), Zn with 4 O has 21% (and gains 0.39 e)", "closest_of_those_metals": "Ga–Zn at 2.33 Å, against 3.00 in the perfect film"}, "H's_wavenumbers_cm⁻¹": [3396, 1051, 1012], "film's_change": {"furthest_move": "O by 2.56 Å", "move_over_0.5_Å": "3 O and 2 Zn", "bonds_broken": "1 In–O, 1 Ga–O and 2 Zn–O", "bonds_made": "3 Ga–O and 2 Zn–O"}, "atoms_within_3.5_Å_xyz": "H 0.00 0.00 0.00; O 0.00 -0.45 -0.87; O -0.40 0.29 1.74; Zn 1.10 -2.07 -0.45; O 1.32 1.89 -0.85; Ga 0.70 0.75 -2.31; Zn -1.73 -1.68 -0.84; Ga -2.11 0.80 1.23; O -0.76 -2.65 0.63; O -2.79 -0.42 0.10; O -1.70 2.49 0.45; In -0.51 -1.71 2.53; Ga 1.00 0.98 2.78; In 0.21 3.35 0.20; O 2.61 0.32 2.11; In 2.99 1.59 0.42; O 0.48 -0.86 -3.29", "formation_energy_eV": {"r²SCAN": 0.5, "HSE06": 0.32, "DD-PBE0": -0.12, "HISS": 0.14, "HSE06, relaxed": 0.28}, "notes": ["The film doesn't go back once this form is undone, but in r²SCAN stays 1.73 eV over where it began, which could hide a gain of its own."]}], "that_level_with_the_lower_of_H⁻_and_a_hydroxyl_beside_two_trapped_electrons_eV": {"r²SCAN": 0.71, "HSE06": 0.52, "DD-PBE0": 0.05, "HISS": 0.24, "HSE06, relaxed": 0.49}, "methods_agree_on_that_one's_sign": true, "note_on_it": "In r²SCAN it rests on a shallow trap, whose electrons the band may take in a larger cell.", "notes": ["The defect was undone at 54 minima of charge +1, and the film gained under 0.05 eV at each."], "run_times": ["rough r²SCAN relaxations of a search, in our DFT code, 185 runs (174 to 175 atoms): 72 to 2,927 s each on 4 vCPUs (AMD EPYC, Intel Xeon).", "r²SCAN single points at the search's sites, with the search for lower states, in our DFT code, 6 runs (175 atoms): 18 to 131 s each on one H100.", "r²SCAN relaxation and single point, in our DFT code, 11 runs (174 to 175 atoms): 169 to 642 s each on 8 vCPUs (AMD EPYC, Intel Xeon).", "single points in HSE06, DD-PBE0, HISS, with the search for lower states, in our DFT code, 31 runs (174 to 175 atoms): 39 to 73 s each on one H100.", "HSE06 relaxation and single point, in our DFT code, 8 runs (174 to 175 atoms): 23 to 29 s each on one H100.", "single points in r²SCAN, HSE06, DD-PBE0, HISS, with the search for lower states, in our DFT code (174 atoms): 129 s on one H100.", "single points in HSE06, with the search for lower states, in our DFT code (174 atoms): 39 s on one H100.", "the whole cell's rough r²SCAN force constants, by finite differences, in our DFT code, 26 runs (175 atoms): 135 to 217 s each on one H100.", "r²SCAN saddle search and single point, in our DFT code, 22 runs (175 atoms): 201 to 494 s each on 8 vCPUs (AMD EPYC, Intel Xeon).", "HSE06 saddle search and single point, in our DFT code, 22 runs (175 atoms): 28 to 64 s each on one H100.", "the molecule H₂ in each method, in our DFT code (2 atoms): 68 s on one H200.", "r²SCAN force constants by finite differences, in our DFT code, 9 runs (175 atoms): 178 to 1,277 s each on 8 vCPUs (AMD EPYC, Intel Xeon).", "single points in HSE06, DD-PBE0, HISS, with the search for lower states, in our DFT code (175 atoms): 2,402 s on 16 vCPUs (Intel Xeon).", "HSE06 relaxation and single point, in our DFT code, 2 runs (175 atoms): 432 to 803 s each on 16 vCPUs (AMD EPYC, Intel Xeon)."]}